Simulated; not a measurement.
{"formula": "CsGdS2", "space_group": "P6_3/mmc", "property": "magnetic ground state among collinear orders", "method": {"name": "r²SCAN+rVV10", "program": "dft", "known_error": "On compounds whose moments are Gd's in our tests, it told rightly whether a magnet has a net moment or is an antiferromagnet in 74 of 88, and gave a net moment to 14 of the 68 antiferromagnets. Its competing phases and elements may have used one too. Put on one zero, their energies agreed within 0.13 meV per atom in nine of ten, but about one magnetic run in fifty ended in another state."}, "notes": ["The moments are spins alone, and a site's is that within a sphere whose radius is about 0.4 of its atom's shortest bond.", "The gap in r²SCAN+rVV10 is typically 20 to 30% too narrow, by our tests.", "The nearest spins form triangles, whose three spins can't all be opposed. So a non-collinear order, which this search leaves out, may be lower."], "caution": "Some of these results are doubtful; see the notes after them.", "values": {"magnetic_order": "antiferromagnetic", "kind_of_order_is_decided_in_this_method": true, "net_moment_μB_per_formula_unit": 0.0, "site_moments_μB": {"Gd": [6.97, -6.97]}, "list_of_orders": [{"order": "the ground state's order (spins opposed in 2/3 of the Gd–Gd pairs at 4.10 Å, 2/3 at 7.11 Å and all at 8.01 Å)", "energy_meV_per_magnetic_atom": -2.1}, {"order": "spins opposed in 2/3 of the Gd–Gd pairs at 4.10 Å, 2/3 at 7.11 Å and half at 8.01 Å", "energy_meV_per_magnetic_atom": -2.1}, {"order": "spins opposed in 2/3 of the Gd–Gd pairs at 4.10 Å, 2/3 at 7.11 Å and none at 8.01 Å", "energy_meV_per_magnetic_atom": -2.1}, {"order": "spins opposed in 2/3 of the Gd–Gd pairs at 4.10 Å, 1/3 at 7.11 Å and all at 8.01 Å", "energy_meV_per_magnetic_atom": -2.0}, {"order": "parallel spins", "energy_meV_per_magnetic_atom": 0}]}, "structure": {"cell": {"a": 4.104, "c": 16.028}, "sites": [["Cs", "2c", "1/3", "2/3", 0.25], ["Gd", "2a", 0, 0, 0], ["S", "4f", "1/3", "2/3", 0.5924]], "relaxed_in": "r²SCAN+rVV10", "starting_structure": "a measured one from the Crystallography Open Database"}, "ground_state": {"method": "r²SCAN+rVV10", "program": "dft", "energy_above_hull_meV_per_atom": 0}, "notes_on_the_results": {"notes": ["By their coarse meshes of k-points, the list's energies can be several meV off.", "Spins are opposed in 2/3 of the Gd–Gd pairs at 4.10 Å. The spins form alternating (102) layers, 3.2 Å apart.", "This is the lowest state found from seven collinear starts. The list's distances and energies, per Gd, are from rougher runs with fewer k-points, on the structure relaxed from parallel spins. With the full k-points, and relaxed only where that promised a gain, this state lies 2.0 meV per Gd below parallel spins. Relaxing this order promised next to no gain, so its structure is the one to which the parallel start relaxed. The list leaves out further states, from 0.0 up."]}}